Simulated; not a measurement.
{"formula": "Mg3HgS4", "space_group": "P-43m", "property": "phonon spectrum", "method": {"name": "harmonic phonons by finite displacements in r²SCAN", "program": "The DFT code for the forces and phonopy 4.13 for the interpolation, with our own scripts for the force constants and sums", "known_error": "In our tests of r²SCAN on insulators without moments, the highest optical frequency at Γ, without any longitudinal shift, was typically 1.3% from the measured one (91 crystals) and the entropy at 298 K 1.2% (62), with nine in ten within about 6 and 4%, but one soft polar mode was 30% too low."}, "notes": ["The force constants are from frozen waves at 5 distinct wavevectors, on a superlattice that is at least 16 Å across.", "The LO–TO splitting is from Born charges and ε∞ found by perturbation theory with r²SCAN.", "The optical frequencies at Γ are without the shift of the longitudinal modes.", "The sums over the modes are given whether or not the crystal survives to each temperature, and leave out anharmonicity and thermal expansion.", "An instability between the calculated wavevectors could be missed, as could a weak one to a uniform strain.", "The Debye temperature is that of a Debye spectrum with the same mean frequency, and can lie far from the usual one, which rests on the sound waves.", "The dispersion's lines are in the reciprocal axes of the conventional cell, and run from Γ up to the wave that doubles the primitive cell. A point with * is interpolated, which is least sure for the lowest branches, and can make a real mode imaginary. At ζ = 0 the longitudinal modes have their shift for that direction.", "The values leave out spin–orbit coupling.", "The remaining notes are on the crystal's structure and ground state.", "The gap in r²SCAN is typically 20 to 30% too narrow, by our tests."], "structure": {"cell": {"a": 5.724}, "sites": [["Mg", "3c", 0, 0.5, 0.5], ["Hg", "1a", 0, 0, 0], ["S", "4e", 0.2587, 0.2587, 0.2587]], "relaxed_in": "r²SCAN", "starting_structure": "a calculated one, made by putting other elements into a structure from the Materials Project or the Crystallography Open Database and relaxing it with the learned potential PET-OMat"}, "values": {"has_imaginary_modes": false, "highest_frequency_cm-1": 406, "optical_frequencies_at_gamma_cm-1": [56, 56, 56, 126, 126, 126, 225, 225, 225, 286, 287, 287, 325, 325, 325, 329, 329, 329, 345, 345, 345], "highest_longitudinal_frequency_at_gamma_cm-1": 406, "frequencies_at_zone_boundary_cm-1": {"R": [35, 35, 35, 78, 78, 83, 83, 83, 198, 198, 198, 272, 279, 279, 279, 327, 327, 327, 332, 332, 332, 345, 345, 352], "X": [39, 39, 52, 92, 92, 137, 137, 145, 158, 174, 222, 222, 268, 272, 279, 306, 306, 332, 332, 337, 342, 342, 375, 394], "M": [40, 40, 50, 86, 89, 134, 134, 148, 190, 190, 204, 225, 247, 247, 279, 329, 331, 331, 333, 344, 344, 349, 349, 366]}, "dispersion_cm-1": {"(ζ, 0, 0)": {"ζ = 0": [0, 0, 0, 56, 56, 60, 126, 126, 126, 225, 225, 237, 286, 287, 287, 325, 325, 329, 329, 329, 334, 345, 345, 406], "ζ = 1/8*": [16, 16, 31, 61, 61, 67, 128, 128, 129, 225, 225, 234, 278, 284, 285, 321, 321, 330, 330, 330, 343, 344, 344, 405], "ζ = 1/4*": [28, 28, 45, 72, 72, 95, 133, 133, 135, 222, 224, 224, 269, 279, 284, 315, 315, 332, 332, 333, 343, 343, 357, 402], "ζ = 3/8*": [36, 36, 50, 86, 86, 130, 136, 136, 142, 198, 223, 223, 267, 274, 281, 308, 308, 332, 332, 336, 342, 342, 369, 397], "ζ = 1/2": [39, 39, 52, 92, 92, 137, 137, 145, 158, 174, 222, 222, 268, 272, 279, 306, 306, 332, 332, 337, 342, 342, 375, 394]}, "(ζ, ζ, 0)": {"ζ = 0": [0, 0, 0, 56, 56, 60, 126, 126, 126, 225, 225, 237, 286, 287, 287, 325, 325, 329, 329, 329, 334, 345, 345, 406], "ζ = 1/8*": [15, 28, 40, 60, 66, 80, 125, 130, 135, 221, 224, 236, 271, 280, 284, 319, 327, 330, 331, 334, 339, 344, 347, 402], "ζ = 1/4*": [28, 41, 48, 70, 95, 122, 125, 134, 152, 206, 219, 230, 253, 273, 280, 313, 328, 333, 334, 338, 340, 350, 352, 390], "ζ = 3/8*": [37, 45, 48, 82, 104, 123, 134, 148, 174, 193, 208, 225, 248, 261, 279, 319, 328, 333, 338, 338, 342, 351, 355, 372], "ζ = 1/2": [40, 40, 50, 86, 89, 134, 134, 148, 190, 190, 204, 225, 247, 247, 279, 329, 331, 331, 333, 344, 344, 349, 349, 366]}, "(ζ, ζ, ζ)": {"ζ = 0": [0, 0, 0, 56, 56, 60, 126, 126, 126, 225, 225, 237, 286, 287, 287, 325, 325, 329, 329, 329, 334, 345, 345, 406], "ζ = 1/8*": [21, 21, 46, 63, 63, 98, 122, 136, 136, 220, 220, 238, 270, 270, 283, 326, 326, 329, 334, 335, 335, 347, 347, 400], "ζ = 1/4": [34, 34, 52, 77, 77, 110, 142, 142, 165, 203, 203, 236, 261, 261, 279, 327, 327, 330, 335, 336, 336, 349, 349, 384], "ζ = 3/8*": [37, 37, 45, 81, 81, 92, 108, 108, 198, 198, 200, 248, 271, 271, 277, 327, 327, 331, 334, 334, 336, 346, 346, 362], "ζ = 1/2": [35, 35, 35, 78, 78, 83, 83, 83, 198, 198, 198, 272, 279, 279, 279, 327, 327, 327, 332, 332, 332, 345, 345, 352]}}, "density_of_states": {"bin_width_cm-1": 25, "percent_of_modes": [0, 11, 2, 7, 6, 8, 2, 5, 6, 3, 8, 5, 5, 24, 5, 2, 0]}, "mean_frequency_cm-1": 223, "mean_frequency_by_element_cm-1": {"Mg": 257, "Hg": 58, "S": 238}, "debye_temperature_of_the_mean_frequency_K": 428, "widest_gap_cm-1": 19, "branch_groups": [{"branches": 15, "range_cm-1": [0, 287], "kinetic_energy_percent": {"S": 55, "Mg": 26, "Hg": 20}}, {"branches": 9, "range_cm-1": [306, 406], "kinetic_energy_percent": {"Mg": 57, "S": 42}}], "zero_point_energy_meV_per_atom": 41.5, "vibrational_free_energy_meV_per_atom": {"50 K": 41, "100 K": 37, "200 K": 21, "298 K": -6, "600 K": -127, "1000 K": -346}, "vibrational_entropy_J_per_K_mol_atoms": {"50 K": 4.1, "100 K": 10.1, "200 K": 21.3, "298 K": 29.7, "600 K": 46.1, "1000 K": 58.6}, "isochoric_heat_capacity_J_per_K_mol_atoms": {"50 K": 5.9, "100 K": 12.1, "200 K": 19.6, "298 K": 22.2, "600 K": 24.2, "1000 K": 24.7}, "isochoric_specific_heat_at_298_K_J_per_g_K": 0.443, "mean_on_site_force_constant_N_per_m": {"Mg": 111, "Hg": 73, "S": 124}, "rms_displacement_along_one_axis_at_298_K_Å": {"Mg": 0.12, "Hg": 0.148, "S": 0.114}, "rms_displacement_along_one_axis_at_0_K_Å": {"Mg": 0.06, "Hg": 0.044, "S": 0.054}}, "ground_state": {"method": "r²SCAN", "program": "dft", "energy_above_hull_meV_per_atom": 34, "magnetic_order": "none"}, "notes_on_the_results": {"notes": ["The zone's boundary is listed only where a wave doubles the cell. The softest mode there has 88% of its kinetic energy on Hg. Hg moves furthest."]}, "run_times": {"this_property": ["r²SCAN single point, 5 runs (8 atoms, 128 k-points): 13 to 25 s each on 4 vCPUs (AMD EPYC), summing to 1.9 min.", "r²SCAN single point, 16 runs: from 9 s (16 atoms, 64 k-points) to 30 s (32 atoms, 32 k-points) on 16 vCPUs (AMD EPYC), summing to 4.4 min.", "r²SCAN DFPT permittivity and Born charges with their ground state (8 atoms, 5×5×5 k-mesh, further k-points of its own for the field's response): 29 s on 4 vCPUs (AMD EPYC).", "phonopy, phonon spectrum and thermal properties from given force constants (8 atoms): 2 s on 4 vCPUs (AMD EPYC).", "phonopy, phonon density of states from given force constants (8 atoms): 2 s on 4 vCPUs (AMD EPYC).", "phonopy, phonon dispersion from given force constants (8 atoms): 2 s on 4 vCPUs (AMD EPYC).", "Together these used 80 vCPU-minutes."]}}